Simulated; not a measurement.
{"formula": "Zn4InAs3", "space_group": "R-3m", "property": "lattice thermal conductivity", "of": {"temperature_K": 300}, "method": {"name": "harmonic phonons by finite displacements in r²SCAN", "program": "Our DFT code for the forces and phonopy 4.13 for the interpolation, with our own scripts for the force constants and sums", "known_error": "In our tests of r²SCAN, 11 of 136 crystals with a measured structure had an imaginary mode, and in 7 crystals whose lowest mode was at 20i to 73i cm⁻¹, VASP's lay within 9 cm⁻¹ of it."}, "notes": ["The electrons are smeared by 0.15 eV, which weakens any anomaly that comes from the Fermi surface.", "In a metal an imaginary mode can depend on the functional: in our test on a compound without moments, one of about 70i cm⁻¹ in r²SCAN was a real 75 in PBEsol.", "The k-points can move a metal's low modes far: in our tests a denser mesh raised one by half in one metal, and made a large imaginary one real in another.", "Wavevectors q are in the reciprocal axes of the conventional cell."], "caution": "Some of these results are doubtful; see the notes after them.", "values": {"conductivity_W_per_m_K": null}, "structure": {"cell": {"a": 4.139, "c": 34.349}, "sites": [["Zn", "6c", 0, 0, 0.1976], ["Zn", "6c", 0, 0, 0.4141], ["In", "3a", 0, 0, 0], ["As", "3b", 0, 0, 0.5], ["As", "6c", 0, 0, 0.2694]], "relaxed_in": "r²SCAN", "starting_structure": "a calculated one from the Open Quantum Materials Database"}, "ground_state": {"method": "r²SCAN", "program": "our DFT code", "energy_above_hull_meV_per_atom": 93, "magnetic_order": "none"}, "notes_on_the_results": {"notes": ["No conductivity was calculated, since the Boltzmann equation needs every phonon to be real.", "The imaginary modes weren't calculated again with more k-points, although too few can make one where the bands are steep.", "There are imaginary modes at 3 of the 4 wavevectors that were calculated. The lowest calculated mode is 43i cm⁻¹ at q = (0, 1/2, 1). It has 62% of its kinetic energy on As and 32% on Zn, and moves the atoms mostly along c. As moves furthest. So the crystal, as calculated, would distort at 0 K, unless zero-point motion prevents it. Heat can make such a structure stable, which harmonic phonons can't show."]}, "run_times": {"this_property": ["Our DFT code, r²SCAN single point (8 atoms, 784 k-points): 28 s on 4 vCPUs (AMD EPYC).", "Our DFT code, r²SCAN single point, 33 runs: from 28 s (8 atoms, 784 k-points) to 84 s (16 atoms, 392 k-points) on 16 vCPUs, summing to 32 min.", "phonopy, phonon spectrum and thermal properties from given force constants (8 atoms): 1 s on 4 vCPUs (AMD EPYC).", "phonopy, phonon density of states from given force constants (8 atoms): 2 s on 4 vCPUs (AMD EPYC).", "Together these used 8.6 vCPU-hours."]}}